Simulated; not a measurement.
{"formula": "La2O2Te", "space_group": "I4/mmm", "property": "core-level binding energy in X-ray photoemission", "of": {"line": "Te 3d5/2"}, "method": {"name": "HSE06 without the valence electrons' spin–orbit coupling, with a core electron taken out of one atom in a supercell of 45 atoms, and the valence electrons relaxed (ΔSCF)", "program": "dft", "known_error": "In our tests without moments, this calculation in HSE06 put 15 measured lines of elements past Ti too low by 0.4 to 2.8 eV, so only differences between one element's crystals should be set against measurements."}, "notes": ["The hole leaves the supercell charged. The DFT code adds 0.34 eV for its periodic images, with the electrons' permittivity of 5.6 to 6.5 that it gives in r²SCAN.", "Counted from the valence band's top, an energy tells as much of that top as of the atom's charge, and a spectrum that is counted from the Fermi level would lie higher.", "If the valence band's top is mainly of the p states of Te, spin–orbit coupling would raise it, and the energy with it, by tenths of an eV.", "The energies are the calculation's own, with no measured line to set their scale. In the supercell, the DFT code's search for a lower state of the electrons was off. Satellites, vibrations and surfaces are left out.", "The remaining notes are on the crystal's structure and ground state.", "The gap in r²SCAN is typically 20 to 30% too narrow, by our tests.", "With spin–orbit coupling a gap in r²SCAN is usually too narrow, so it needn't be nearer the real one than the gap without."], "values": {"binding_energy_from_the_valence_band_top_eV": 568.37, "counted_from": "the valence band's top"}, "structure": {"cell": {"a": 4.131, "c": 13.159}, "sites": [["La", "4e", 0, 0, 0.3409], ["O", "4d", 0, 0.5, 0.25], ["Te", "2a", 0, 0, 0]], "relaxed_in": "r²SCAN", "starting_structure": "a measured one from the Crystallography Open Database"}, "ground_state": {"method": "r²SCAN", "program": "dft", "energy_above_hull_meV_per_atom": 0, "magnetic_order": "none"}, "notes_on_the_results": {"notes": ["The same calculation in plain r²SCAN gives 571.25 eV. Part of that difference is the core's own, and alike in all of the element's crystals."]}, "run_times": {"this_property": ["HSE06 single point (5 atoms, 36 k-points): 5 s on 16 vCPUs (AMD EPYC).", "r²SCAN DFPT permittivity and Born charges with their ground state (5 atoms, 147 k-points, 147-point k-mesh for the density and further k-points of its own for the field's response): 16 s on 4 vCPUs (AMD EPYC).", "pydefect, image-charge correction: 2 s on 4 vCPUs (Intel Xeon).", "HSE06 ΔSCF core-level binding energy from a ground state and a spin-polarised core-hole run (45 atoms, 4 k-points): 18 min on 16 vCPUs (AMD EPYC).", "r²SCAN single point (5 atoms, 36 k-points): 3 s on 4 vCPUs (AMD EPYC).", "r²SCAN ΔSCF core-level binding energy from a ground state and a spin-polarised core-hole run (45 atoms, 4 k-points): 24 s on 16 vCPUs (AMD EPYC).", "Together these used 5.1 vCPU-hours."]}}